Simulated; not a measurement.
{"material": "amorphous W₅₆N₃₉Mo₅", "nominal_atomic_percent": {"Mo": 5.0, "N": 39.0, "W": 56.0}, "how_its_cells_were_made": "The learned potential PET-MAD-S 1.6 cooled 6 melts of about 100 atoms (starting temperature 3900 to 4400 K) at 87 to 96 K/ps, with its pressure corrected to DFT's, to 45% of their starting temperature, and then to 300 K in a few ps. VASP, in r²SCAN at one k-point, without spin, then relaxed each glass's atoms and volume at 0 K. Springs keep nitrogen atoms from pairing while a cell is hot, so a real melt might lose that nitrogen as gas. So fast a quench leaves more disorder than a real glass has, and the composition may really crystallise or unmix.", "cell": "Number 1 of 6. One cell's values scatter about the glass's.", "atoms_in_the_cell": {"Mo": 5, "N": 38, "W": 55}, "structure": {"method": "A learned potential's quench, relaxed in r²SCAN by VASP.", "cubic_cell_side_angstrom": 10.775, "positions_angstrom": {"Mo": [[3.42, 10.72, 5.61], [2.5, 2.66, 8.45], [5.35, 7.21, 7.58], [8.39, 0.65, 3.28], [9.38, 9.67, 7.95]], "N": [[4.8, 1.15, 4.66], [2.08, 3.08, 6.35], [0.97, 1.29, 7.97], [9.16, 2.29, 7.84], [1.85, 9.0, 6.21], [1.25, 4.26, 1.07], [7.57, 10.72, 5.03], [0.06, 7.79, 4.16], [10.02, 1.47, 2.12], [6.63, 2.08, 9.18], [7.32, 4.82, 1.31], [9.79, 10.67, 9.89], [4.11, 3.58, 4.19], [7.45, 10.26, 8.66], [1.81, 2.12, 10.4], [6.4, 2.47, 1.5], [1.64, 10.67, 0.86], [4.53, 5.65, 6.28], [3.64, 2.77, 1.4], [1.78, 6.23, 5.82], [5.41, 2.55, 7.07], [6.75, 3.42, 5.11], [5.03, 4.2, 10.07], [6.17, 8.62, 2.87], [8.87, 2.73, 10.59], [5.39, 8.24, 9.35], [2.86, 4.79, 8.58], [9.81, 5.77, 1.37], [4.81, 10.46, 7.35], [6.79, 6.06, 3.94], [7.01, 9.69, 0.45], [4.46, 9.15, 4.86], [3.34, 7.86, 7.83], [4.89, 0.31, 10.32], [4.41, 10.52, 1.96], [1.17, 3.09, 3.6], [1.67, 0.47, 4.78], [9.83, 4.98, 4.45]], "W": [[0.15, 7.6, 6.24], [3.44, 7.52, 5.73], [7.35, 8.46, 9.63], [7.43, 5.62, 8.45], [2.93, 4.1, 10.63], [6.06, 7.87, 4.81], [8.62, 3.35, 4.58], [1.38, 8.56, 8.35], [10.67, 10.37, 1.86], [9.74, 6.97, 8.71], [3.53, 6.5, 1.38], [9.75, 4.05, 8.99], [6.26, 0.48, 1.36], [8.01, 7.69, 6.7], [6.62, 5.37, 5.86], [0.63, 5.96, 10.75], [3.77, 9.61, 8.98], [0.72, 10.66, 6.57], [5.86, 2.59, 3.55], [1.0, 4.51, 5.15], [1.26, 9.44, 3.81], [8.44, 2.84, 1.91], [7.32, 3.07, 7.18], [3.85, 2.59, 5.86], [10.39, 7.5, 2.17], [10.14, 8.77, 10.52], [8.7, 6.84, 4.25], [1.88, 8.54, 0.76], [2.94, 6.7, 9.48], [7.04, 3.77, 10.21], [0.12, 2.83, 6.9], [4.76, 1.31, 8.52], [4.79, 4.4, 7.94], [0.09, 2.92, 0.25], [2.73, 4.11, 2.74], [1.08, 0.16, 9.59], [8.41, 1.16, 9.18], [9.34, 9.34, 4.73], [5.22, 4.21, 1.39], [5.49, 6.24, 10.22], [6.32, 6.68, 2.09], [0.97, 5.51, 7.93], [4.56, 5.61, 3.94], [8.35, 6.38, 0.26], [4.86, 9.02, 0.45], [3.9, 8.57, 2.94], [10.73, 4.61, 2.65], [0.13, 1.49, 4.05], [6.89, 10.03, 6.74], [8.11, 8.86, 1.98], [9.36, 5.25, 6.46], [8.98, 1.05, 6.09], [3.3, 0.94, 0.5], [5.88, 10.52, 3.78], [1.93, 6.64, 3.55]]}}, "density": {"method": "The volume that VASP's r²SCAN gave after the learned potential's quench.", "known_error": "Against 31 measured amorphous metals it was 3% high on average, and its root-mean-square error in a change was 9%.", "g_per_cm3": 14.8}, "resistivity": {"method": "Calculated by the Kubo–Greenwood formula, in r²SCAN without spin, by our plane-wave PAW DFT code, at 500 eV on a shifted 3×3×3 mesh. The formula's delta function is broadened to a half-width of 0.1 eV at 1/e of its height. The conductivity is averaged over the axes. The structure is VASP's relaxed one, with no thermal motion, so the temperature enters only by the Fermi function. Spin–orbit coupling, localisation beyond the cell, and a real sample's impurities, voids and surfaces are left out.", "known_error": "It narrowly missed our bar on 93 measured amorphous metals with under 40% of Mn, Fe and Co. It was about 10% low on average, and the root-mean-square error of the logarithm was 26% (32% among films), against 53% for one constant. By a split made afterwards, the 71 that are based on transition metals give 21% against 28%, with 83% of clearly different pairs in the right order, where our bar is 85%. All ten that measure over 300 µΩ cm came out at 0.4 to 0.7 of that. Only one of the 93 held nitrogen, and none was a boride or phosphide of an early transition metal.", "cautions": ["Some of these results are doubtful; see the notes after them."], "at_300_k_microohm_cm": 232.0, "at_other_broadenings_microohm_cm": {"0.05 eV": 250.0, "0.2 eV": 236.0, "0.4 eV": 218.0}, "notes_on_the_results": {"cautions": ["In this cell, the program found no broadening at which the conductivity is level at 300 K.", "The ten checked alloys that were calculated at over 200 µΩ cm came out at 0.5 to 1.4 of their measured values, and mostly too low."]}}, "density_of_states": {"method": "Our sums over the same levels, in r²SCAN without spin, by our plane-wave PAW DFT code, each broadened by exp(−x²/s²) with s = 0.15 eV, and counting both spins.", "known_error": "It wasn't checked against measurements. A measured Sommerfeld coefficient is larger than the bare one, by the electrons' coupling to vibrations and spins.", "at_the_fermi_level_per_ev_and_atom": 0.43}, "run_times": ["r²SCAN ground state and Kubo–Greenwood sums in our DFT code (98 atoms): 143 s on 16 vCPUs (AMD EPYC)."]}